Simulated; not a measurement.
{"formula": "Ba2InAl", "space_group": "Imm2", "property": "Bader charges", "method": {"name": "r²SCAN, with Bader's analysis of the density", "program": "our DFT code", "known_error": "In our tests on over 100 crystals, our DFT code's and VASP's mean charges of an element differed by 0.01 e in the median, and by about 0.3 e at most, in perchlorates, where our DFT code's match a calculation with all the electrons."}, "notes": ["A Bader charge is not an oxidation state: in a salt it's usually smaller, and in an alloy it also counts how the atoms share the space.", "Our own script averages the atoms' charges, and gives any maximum of the density on a bond between two like atoms of a non-metal or metalloid to those atoms.", "Electrons between the atoms, as in an electride, count as an atom's unless the density has a maximum there."], "values": {"mean_charges_e": {"Ba": 1.04, "In": -1.51, "Al": -0.57}, "mean_basin_volumes_Å3": {"Ba": 31.8, "In": 43.8, "Al": 34.6}}, "structure": {"cell": {"a": 4.539, "b": 5.838, "c": 10.716}, "sites": [["Ba", "2a", 0, 0, 0], ["Ba", "2b", 0, 0.5, 0.1849], ["In", "2a", 0, 0, 0.4107], ["Al", "2b", 0, 0.5, 0.7707]], "relaxed_in": "r²SCAN", "starting_structure": "a calculated one from the Alexandria database"}, "ground_state": {"method": "r²SCAN", "program": "our DFT code", "energy_above_hull_meV_per_atom": 69, "magnetic_order": "none"}, "run_times": {"this_property": ["Our DFT code, r²SCAN single point with Bader charges (4 atoms, 1,944 k-points): 29 s on 4 vCPUs (AMD EPYC)."]}}